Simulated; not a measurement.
{"formula": "RbK2YF6", "space_group": "P2_1/c", "property": "band gap", "method": {"name": "HSE06, without phonons or spin–orbit coupling, but for the values that name the coupling", "program": "dft"}, "notes": ["Coordinates of k are in the reciprocal axes of the conventional cell."], "structure": {"cell": {"a": 6.371, "b": 6.747, "c": 10.907, "beta": 123.69}, "sites": [["Rb", "2a", 0, 0, 0], ["K", "4e", 0.217, 0.0478, 0.7311], ["Y", "2d", 0.5, 0, 0.5], ["F", "4e", 0.1763, 0.1608, 0.464], ["F", "4e", 0.2471, 0.7442, 0.4036], ["F", "4e", 0.4105, 0.0918, 0.2846]], "relaxed_in": "r²SCAN", "starting_structure": "a calculated one from the Alexandria database"}, "values": {"band_gap_eV": 8.47, "gap_type": "indirect", "valence_top_at": "zone-boundary point k = (0.5, 0, 0)", "conduction_bottom_at": "Γ", "least_direct_gap_eV": 8.58, "least_direct_gap_at": "Γ", "band_gap_with_spin_orbit_eV": 8.47}, "ground_state": {"method": "r²SCAN", "program": "dft", "energy_above_hull_meV_per_atom": 28, "band_gap_eV": 7.16, "magnetic_order": "none"}, "notes_on_the_results": {"notes": ["Spin–orbit coupling doesn't change the gap in r²SCAN on this structure, and so is taken not to change HSE06's."], "on_the_method": {"known_error": "In our tests on 19 halides to which it gave over 6 eV, HSE06 was 2 eV narrower than the measured gap on average."}}, "run_times": {"this_property": ["HSE06 single point with band energies (20 atoms, 18 k-points, bands at 7 k-points): 27 s on 16 vCPUs (Intel Xeon).", "r²SCAN+SOC single point with band energies (20 atoms, 24 k-points, with a search for the band edges over many further k-points): 19 s on 16 vCPUs (Intel Xeon).", "Together these used 12 vCPU-minutes.", "Of these, the runs added for a study of the band edges with spin–orbit coupling (methods run: r²SCAN+SOC) used 5.1 vCPU-minutes.", "A calculation may also rest on runs that weren't added for it."]}}